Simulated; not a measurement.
{"formula": "Eu3Pt2", "space_group": "R-3", "property": "magnetic ground state among collinear orders", "method": {"name": "r²SCAN", "program": "dft", "known_error": "On compounds whose moments are Eu's in our tests, it told rightly whether a magnet has a net moment or is an antiferromagnet in 40 of 65, gave a net moment to 25 of the 51 antiferromagnets, and gave moments to all 6 that have no magnetic order. Its competing phases and elements may have used any of our builds. Put on one zero, their energies agreed within 0.13 meV per atom in nine of ten, but about one magnetic run in fifty ended in another state."}, "notes": ["The moments are spins alone, and a site's is that within a sphere whose radius is about 0.4 of its atom's shortest bond.", "A label such as Eu1 counts that element's sites, in the structure's order.", "The values with spin–orbit coupling rest on a further run, with no atom moved and the spins started along c. All the others leave it out.", "The polarisation is averaged over about 0.1 eV.", "Eu's filled 4f levels lie too high, and can add states of one spin at the Fermi level, so the polarisation may be far too large.", "r²SCAN puts Eu's filled 4f levels too high, which narrows the gap of a compound of divalent Eu or closes it, and its volume can be 5% too small.", "r²SCAN can choose the wrong magnetic order in a metal."], "caution": "Some of these results are doubtful; see the notes after them.", "values": {"magnetic_order": "ferromagnetic", "kind_of_order_is_decided_in_this_method": true, "net_moment_μB_per_formula_unit": 21.31, "magnetisation_T": 1.85, "site_moments_μB": {"Eu1": 6.82, "Eu2": 6.77, "Eu3": 6.8, "Pt": -0.09}, "spin_polarisation_at_fermi_level_percent": 44, "with_spin_orbit": {"sizes_of_spin_moments_μB": {"Eu": 6.74}, "net_spin_moment_μB_per_formula_unit": 21.15}, "without_it_on_the_same_k_points": {"sizes_of_spin_moments_μB": {"Eu": 6.79}, "net_spin_moment_μB_per_formula_unit": 21.32}, "list_of_orders": [{"order": "parallel spins", "energy_meV_per_magnetic_atom": 0}, {"order": "spins opposed in all of the Eu1–Eu2 pairs at 3.46 Å, all of the Eu1–Eu3 pairs at 3.57 Å and none of the Eu2–Eu3 pairs at 3.59 Å", "energy_meV_per_magnetic_atom": 12.9}, {"order": "spins opposed in none of the Eu1–Eu2 pairs at 3.46 Å, none of the Eu1–Eu3 pairs at 3.57 Å and 1/3 of the Eu2–Eu3 pairs at 3.59 Å", "energy_meV_per_magnetic_atom": 13.5}]}, "structure": {"cell": {"a": 8.964, "c": 17.4}, "sites": [["Eu", "3a", 0, 0, 0], ["Eu", "6c", 0, 0, 0.1986], ["Eu", "18f", 0.0078, 0.2608, 0.5933], ["Pt", "18f", 0.0199, 0.6141, 0.569]], "relaxed_in": "r²SCAN", "starting_structure": "a calculated one from the Materials Project"}, "ground_state": {"method": "r²SCAN", "program": "dft", "energy_above_hull_meV_per_atom": 0}, "notes_on_the_results": {"notes": ["By their coarse meshes of k-points, the list's energies can be several meV off.", "This is the lowest state found from 12 collinear starts. The list's distances and energies, per Eu, are from rougher runs with fewer k-points, on the structure relaxed from parallel spins. With the full k-points, and relaxed only where that promised a gain, the best other state lies 13.3 meV per Eu higher. The list leaves out further states, from +13.9 up.", "Spin–orbit coupling takes the ground state's density of states at the Fermi level from 0.69 to 1.60 per eV per atom. So large a change may come from a sharp peak, and is then unreliable."]}}